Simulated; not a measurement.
{"formula": "Sm2FeN3", "space_group": "Immm", "property": "band gap", "method": {"name": "HSE06, without phonons or spin–orbit coupling", "program": "our DFT code", "known_error": "In our tests on 44 magnetic insulators of 3d metals, HSE06 missed the measured gap, mostly an edge of absorption, by 0.7 eV on average, and was usually too wide."}, "notes": ["Whether the gap is direct is judged in the zone of the magnetic cell, which is twice as large as the crystal's primitive cell and folds its bands.", "Real 4f levels can lie within the gap, and absorb light below it.", "HSE06 can open a false gap in a magnetic chalcogenide, pnictide or intermetallic compound of V, Cr, Fe, Co or Ni that is really a metal, or make a real gap far too wide: in one of our tests three times the measured one.", "The remaining notes are on the crystal's structure and ground state.", "Sm is calculated as trivalent, with its 4f electrons held in the core, so their moment and levels are left out. Its PAW file is pslibrary's, regenerated with an added f projector that was set by agreement with VASP.", "Sm's empty 4f level may really lie below the conduction band, and narrow the gap.", "r²SCAN can choose the wrong magnetic order, or give one to a crystal that really has none."], "structure": {"cell": {"a": 3.505, "b": 3.713, "c": 12.427}, "sites": [["Sm", "4i", 0, 0, 0.3517], ["Fe", "2a", 0, 0, 0], ["N", "2d", 0.5, 0, 0.5], ["N", "4i", 0, 0, 0.1588]], "relaxed_in": "r²SCAN", "starting_structure": "a guess, made by putting other elements into another crystal's structure, and relaxing or resizing it with learned potentials"}, "values": {"band_gap_eV": 1.18, "gap_type": "direct", "least_direct_gap_eV": 1.18}, "ground_state": {"method": "r²SCAN", "program": "our DFT code", "energy_above_hull_meV_per_atom": 0, "band_gap_eV": 0.73, "magnetic_order_without_4f_moments": "antiferromagnetic"}, "run_times": {"this_property": ["Our DFT code, HSE06 single point with band energies, 2 runs (12 atoms, 48 k-points, bands at 3 k-points, spin-polarised): 2.5 to 2.7 min each on 16 vCPUs (Intel Xeon).", "Our DFT code, PBEsol+U single point, 2 runs (12 atoms, 20 k-points, spin-polarised): 9 s each on 4 vCPUs (Intel Xeon).", "Our DFT code, PBEsol+U search for the lowest filling of the orbitals (12 atoms, 20 k-points, spin-polarised, light settings): 9 s on 4 vCPUs (Intel Xeon).", "Together these used 84 vCPU-minutes."]}}